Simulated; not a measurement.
{"step": "CH3N(CH2)CHC(CH2)O* + O* → CH2N(CH2)CHC(CH2)O* + OH*", "face": "Cu(111)", "about": "Part of a network of reactions for the thermal atomic layer deposition of Cu on itself. The slab was cut from the crystal at rev-vdW-DF2's lattice (a = 3.608 Å), and is 6.2 Å thick, with its lowest 50% of atoms held. In rev-vdW-DF2's tests of this slab with Cl, CO and an adatom, a finer k-mesh than the energies' moved an energy of adsorption by up to 0.02 eV (1.4%), a wider cell (where the site was the same) by 0.03 eV (2.2%), and more held layers by 0.04 eV (3.0%), where the percentages are of those energies' mean size.", "method": "Plane-wave PAW DFT in our DFT code. rev-vdW-DF2 made the structures and vibrations, from starts that learned potentials proposed, and r²SCAN+rVV10, optB88-vdW and RPBE are single points on those structures. optB88-vdW is close kin to rev-vdW-DF2, so their agreement shows little, and RPBE has no dispersion, so it binds large fragments too weakly. A star marks what is adsorbed. Each fragment is alone in its cell on a clean face, where a film that grows is crowded and rough. Energies are electronic, with no zero-point energy unless they say so. The slab is Cu64, with its lowest 32 atoms held, in a cell of 0.90 nm² by 25 Å, with a dipole correction. Its k-mesh is 2×2 shifted for structures and 4×4 shifted for energies, which are extrapolated from a Gaussian smearing of 0.2 eV. Each energy had a search for lower electronic states. rev-vdW-DF2's also tested for a magnet, and the other methods have spin only where it found one. Wavenumbers are with the slab held still, so by the reduced mass the stretch of a bond to one of its atoms is too low, by up to about half where that atom is much the lighter. Reactants and products are each at their lowest found, and apart, from runs that aren't among those timed here. Atoms count as bonded within 1.22 times the sum of their covalent radii plus 0.1 Å, and hollows of different stacking aren't told apart.", "search": "The learned potential PET-MAD began 18 scans and 40 guesses with the bonds half made, and refined the lowest, which it also tried at 24 other places. Another learned potential climbed from 32 copies of the lowest tops. DFT tried 3 of the lowest paths, and a lower one may exist. Moves between sites and conformers are taken to be faster than the step. One calculator jumped between all these structures, which is the likely cause of any warning on its trajectory's energy.", "known_errors": ["Against 15 barriers of small molecules on Ru, Rh, Ir and NiAl, derived from measurements (three are those of functionals that match molecular beams, one of them RPBE), the mean absolute error was 0.41 eV (46% of the mean size) in rev-vdW-DF2, 0.50 (55%) in r²SCAN+rVV10, 0.35 (39%) in optB88-vdW and 0.16 (18%) in RPBE. On average rev-vdW-DF2 put the 7 from the gas 0.56 eV (77%) too low, the 5 splittings on the surface 0.29 eV (31%) too low and the 3 recombinations 0.28 eV (22%) too high. In rev-vdW-DF2, 29 differences between them of over 0.2 eV (0.87 on average) were 58% off, and 86% had the right sign. So rev-vdW-DF2 missed our pass mark (0.2 eV and 25%, with differences under 50% off and 85% right in sign). RPBE met it. Trends between faces are barely tested. No measured case had a halogen, a precursor or a large ligand, or was on Mo or a silicide.", "A random 162 steps were searched again on PET-MAD alone, about three times as hard and from another seed. In rev-vdW-DF2 its top was over 0.1 eV lower (about 14% of a typical barrier) in 24, and that much higher in 11. Only 10 of the lower ones were converged saddles that lead to the products, and those were at most 0.5 eV lower.", "As a test of the program alone, VASP made r²SCAN+rVV10 single points on the same structures for 1099 steps of smaller fragments without spin. Its barriers differed from our DFT code's by a mean 0.004 eV (0.6% of their mean size), and by at most 0.03."], "outcome": "The top is a saddle that was converged on DFT's forces, with a negative curvature along its mode. DFT relaxations from its two sides gave the structures before and after it. Those could stop at 0.05 eV/Å, so either may be a shelf and no true minimum.", "top_above_the_reactants_eV": {"rev-vdW-DF2": 0.54, "r²SCAN+rVV10": 0.58, "optB88-vdW": 0.58, "RPBE": 0.62, "range": "0.08 eV, 14% of their mean size (0.04 eV without RPBE)"}, "reaction_energy_eV": {"rev-vdW-DF2": 0.01, "r²SCAN+rVV10": -0.11, "optB88-vdW": 0.06, "RPBE": 0.24, "range": "0.35 eV, 333% of their mean size (0.17 eV without RPBE)", "signs": "differ"}, "rates": {"about": "By transition-state theory, at kT/h over the highest in free energy of the top and the two sides, with no tunnelling, diffusion or count of equivalent paths. Where two fragments meet, a constant is per site, and is to be multiplied by both coverages. The adsorbate's atoms vibrate harmonically on a rigid slab, with imaginary modes and those under 50 cm⁻¹ raised to that, which understates the entropy of what is loosely bound.", "°C": [200, 300, 400], "forward": {"rev-vdW-DF2_zero_point_change_to_the_top_eV": -0.15, "rev-vdW-DF2_prefactor_over_the_top_at_300_°C_per_s": "1.8e+12", "log10_rate_constant_per_s": {"rev-vdW-DF2": [8.0, 8.8, 9.3], "r²SCAN+rVV10": [7.6, 8.5, 9.1], "optB88-vdW": [7.5, 8.4, 9.0], "RPBE": [7.2, 8.1, 8.8], "range": [0.8, 0.7, 0.5], "range_without_RPBE": [0.5, 0.4, 0.3]}}, "backward": {"rev-vdW-DF2_zero_point_change_to_the_top_eV": -0.11, "rev-vdW-DF2_prefactor_over_the_top_at_300_°C_per_s": "5.1e+12", "log10_rate_constant_per_s": {"rev-vdW-DF2": [8.3, 9.1, 9.6], "r²SCAN+rVV10": [6.7, 7.7, 8.5], "optB88-vdW": [8.3, 9.1, 9.7], "RPBE": [9.9, 10.4, 10.7], "range": [3.2, 2.7, 2.2], "range_without_RPBE": [1.6, 1.4, 1.2]}}}, "in_rev-vdW-DF2": {"apart": {"CH3N(CH2)CHC(CH2)O*": "C to 1 Cu (×3); O to 1 Cu", "O*": "O to 3 Cu", "CH2N(CH2)CHC(CH2)O*": "C to 1 Cu (×4); O to 1 Cu", "OH*": "O to 3 Cu"}, "along_the_path": {"before": {"eV_against_the_top_on_the_structures_mesh": -0.6, "parting_C12–H13_Å": 1.11, "forming_H13–O16_Å": 2.0, "bonded": "C to 1 Cu (×2); O to 1 Cu; O to 3 Cu"}, "top": {"eV_against_the_top_on_the_structures_mesh": 0.0, "parting_C12–H13_Å": 1.47, "forming_H13–O16_Å": 1.14, "bonded": "C to 1 Cu (×3); O to 1 Cu; O to 3 Cu"}, "after": {"eV_against_the_top_on_the_structures_mesh": -0.17, "parting_C12–H13_Å": 2.52, "forming_H13–O16_Å": 0.97, "bonded": "C to 1 Cu (×3); O to 1 Cu; O to 3 Cu"}}, "at_the_top": {"bonds_to_the_slab_Å": {"C1–Cu(s)": [2.07], "O5–Cu(s)": [2.03], "C6–Cu(s)": [2.21], "C9–Cu(s)": [2.09], "O16–Cu(s)": [1.98, 1.98, 1.99]}, "own_bonds_Å": {"C1–C4": 1.45, "C4–O5": 1.29, "C4–C6": 1.47, "C6–N8": 1.4, "N8–C9": 1.41, "N8–C12": 1.39, "H13–O16": 1.14}, "bader_charge_e": -1.32, "bader_charges_e": {"C1": -0.18, "C4": 0.74, "O5": -1.13, "C6": 0.24, "N8": -1.12, "C9": 0.18, "C12": 0.25, "O16": -1.06}, "work_function_eV": {"clean": 5.02, "with_it": 4.21}, "d_band_centre_of_the_bonded_atoms_when_clean_eV": -2.44, "largest_move_of_a_slab_atom_Å": 0.15, "wavenumbers_cm-1": "1034i 68 86 91 196 240 242 261 279 289 320 355 369 396 503 509 529 581 609 636 674 699 778 827 871 915 963 981 993 1082 1107 1159 1174 1246 1297 1343 1368 1387 1413 1440 1454 2991 3008 3023 3077 3088 3091 3123", "structure_Å": "C1 0.00 0.00 2.16; H2 0.95 0.39 2.54; H3 -0.88 0.55 2.51; C4 -0.17 -1.44 2.17; O5 -1.34 -1.96 2.05; C6 1.05 -2.26 2.27; H7 1.92 -1.74 2.67; N8 1.03 -3.61 2.64; C9 -0.01 -4.46 2.21; H10 0.08 -5.44 2.67; H11 -0.99 -3.98 2.34; C12 2.15 -4.16 3.24; H13 3.04 -4.71 2.20; H14 2.79 -3.42 3.73; H15 1.94 -5.06 3.80; O16 3.61 -5.08 1.28; Cu(s) -0.10 0.11 0.09; Cu(s) -1.51 -2.21 0.04; Cu(s) 1.19 -2.14 0.07; Cu(s) -0.17 -4.47 0.13; Cu(s) 2.36 -4.37 -0.07; Cu(s) 3.63 -6.65 0.06; Cu(s) 4.99 -4.33 0.08"}}, "run_times": ["a search for a fragment's poses with the learned potential PET-MAD (79 atoms): 775 s on 16 vCPUs (Intel Xeon).", "a search for a step's saddles with the learned potential PET-MAD (80 atoms): 992 s on 16 vCPUs (Intel Xeon).", "rev-vdW-DF2 search for a saddle and its ends in our DFT code, with the learned potential PET-MAD choosing the steps (80 atoms): 587 s on 16 vCPUs (AMD EPYC).", "rev-vdW-DF2 relaxation of a slab in our DFT code (64 atoms): 33 s on 16 vCPUs (AMD EPYC).", "rev-vdW-DF2 single point on a slab in our DFT code, with a search for lower electronic states, 3 runs (64 to 80 atoms): 22 to 715 s each on 16 vCPUs (AMD EPYC).", "r²SCAN+rVV10 single point on a slab in our DFT code, with a search for lower electronic states, 2 runs (64 to 80 atoms): 210 to 238 s each on 16 vCPUs (AMD EPYC).", "optB88-vdW single point on a slab in our DFT code, with a search for lower electronic states, 2 runs (64 to 80 atoms): 73 to 192 s each on 16 vCPUs (Intel Xeon).", "RPBE single point on a slab in our DFT code, with a search for lower electronic states, 2 runs (64 to 80 atoms): 50 to 52 s each on 16 vCPUs (AMD EPYC).", "searches for saddles and their ends with a learned potential, and not DFT (80 atoms): 18 s on one shared H100.", "rev-vdW-DF2 force constants of an adsorbate by finite differences in our DFT code, 3 runs (80 atoms): 550 to 1,227 s each on 16 vCPUs (AMD EPYC, Intel Xeon)."]}